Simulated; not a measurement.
{"material": "Li(110) on Ni₂Si(100) (Co₂Si structure)", "family": "metal films on ceramics with which they would react", "design": {"metal": "Li(110)", "substrate": "Ni2Si(100)"}, "interface": "Li(110) on Ni₂Si(100) (Co₂Si structure)", "metal_structure": "bcc", "model": "A clean film on a clean face, at 0 K. It is strained to a common cell with at least six of its atoms to a layer, and never to a smaller one or a multiple of that, even where the two lattices match, so it usually meets the face at many different sites. The work of adhesion is the work to part them, or twice the metal's surface energy if that is less. The contact angle follows from it by the Young–Dupré equation.", "method": "r²SCAN+rVV10 with PAW at 450 eV, in the DFT code. The learned potential PET-MAD searched for the face's reconstruction and the film's placing, and DFT relaxed the lowest that it found, with the ceramic's lower half held and the film's outer layers rigid. There is no dipole correction. Each material's crystal and surface energy, and an insulator's band edges, were calculated once beforehand, and aren't among this design's timed runs.", "check_against_measurements": {"summary": "This method failed its check. On 45 pairs that would react, changes in the work of adhesion were 1.3 J/m² from those of liquid drops, mostly read at second hand, where 0.45 was allowed and predicting none gives 0.94. Under half of the large changes had the right sign. The drops' works were divided by 0.78, for temperature. A real drop lies on the products of its reaction, while this film lies on the unreacted crystal. The angle was not scored, and the height and any barrier are unchecked.", "properties": {}}, "caution": "Some of these results are doubtful; see the notes after them.", "work_of_adhesion_J_per_m2": 1.1, "work_to_part_J_per_m2": 2.33, "work_to_part_before_sides_relax_J_per_m2": 2.58, "work_to_part_by_PET_MAD_J_per_m2": 2.14, "given_back_as_sides_relax_J_per_m2": {"film": 0.21, "ceramic": 0.04}, "contact_angle_degrees": 0, "metal_surface_energy_J_per_m2": 0.55, "ceramic_surface_energy_mean_of_both_faces_J_per_m2": 2.29, "first_layer_above_highest_ceramic_atom_angstrom": 1.41, "first_layer_to_nearest_ceramic_atom": {"Li–Ni": {"least_angstrom": 2.34, "mean_angstrom": 2.49, "film_atoms": 9, "film_atoms_near_the_least": 8, "near_means_within_angstrom": 0.35}, "Li–Si": {"least_angstrom": 2.48, "mean_angstrom": 2.74, "film_atoms": 9, "film_atoms_near_the_least": 6, "near_means_within_angstrom": 0.35}}, "in_the_top_angstrom_of_a_cell_of_the_bare_face": "2 Ni and 2 Si", "area_angstrom2": 77.5, "film_principal_strains": [0.0467, -0.0358], "angle_as_laid_between_film_shortest_in_plane_bond_and_face_shortest_repeat_degrees": 15.1, "k_mesh": [3, 3, 1], "crystals": ["Ni₂Si is indexed in Pnma, with a = 4.908 Å, b = 3.693 Å, c = 6.997 Å, as DFT relaxed it. It started from the Crystallography Open Database's entry 2310985, which PET-MAD relaxed first."], "structure_relaxed_by_PET_MAD": {"cell_angstrom": [[3.693, 6.997, 0.0], [-7.386, 6.997, 0.0], [0.0, 0.0, 29.138]], "elements": ["Ni", "Ni", "Ni", "Ni", "Ni", "Ni", "Si", "Si", "Si", "Si", "Si", "Si", "Ni", "Ni", "Ni", "Ni", "Ni", "Ni", "Ni", "Ni", "Ni", "Ni", "Ni", "Ni", "Si", "Si", "Si", "Si", "Si", "Si", "Ni", "Ni", "Ni", "Ni", "Ni", "Ni", "Ni", "Ni", "Ni", "Ni", "Ni", "Ni", "Si", "Si", "Si", "Si", "Si", "Si", "Ni", "Ni", "Ni", "Ni", "Ni", "Ni", "Ni", "Ni", "Ni", "Ni", "Ni", "Ni", "Si", "Si", "Si", "Si", "Si", "Si", "Ni", "Ni", "Ni", "Ni", "Ni", "Ni", "Li", "Li", "Li", "Li", "Li", "Li", "Li", "Li", "Li", "Li", "Li", "Li", "Li", "Li", "Li", "Li", "Li", "Li", "Li", "Li", "Li", "Li", "Li", "Li", "Li", "Li", "Li", "Li", "Li", "Li", "Li", "Li", "Li", "Li", "Li", "Li"], "positions_angstrom": [[-2.773, 9.152, 5.5], [0.921, 2.156, 5.5], [0.921, 9.152, 5.5], [-6.466, 6.636, 6.156], [0.921, 6.636, 6.156], [-2.772, 6.636, 6.156], [-2.772, 11.343, 6.143], [0.921, 4.346, 6.143], [-2.772, 4.346, 6.143], [-0.926, 7.923, 6.118], [-4.619, 7.923, 6.118], [-0.926, 0.926, 6.118], [-0.926, 10.128, 6.807], [-4.619, 10.128, 6.807], [-0.926, 3.131, 6.807], [-4.619, 5.539, 7.31], [2.768, 5.539, 7.31], [-0.926, 5.539, 7.31], [-2.772, 8.48, 7.817], [-6.465, 8.48, 7.817], [0.922, 8.48, 7.817], [-2.771, 10.957, 8.434], [0.922, 3.96, 8.434], [-2.771, 3.96, 8.434], [-6.465, 6.26, 8.528], [0.921, 6.26, 8.528], [-2.772, 6.26, 8.528], [-0.924, 9.693, 9.004], [-4.617, 9.693, 9.004], [-0.924, 2.696, 9.004], [-0.925, 7.434, 9.233], [-4.618, 7.434, 9.233], [2.768, 7.434, 9.233], [-4.616, 4.945, 9.813], [-4.616, 11.942, 9.813], [-0.923, 4.945, 9.813], [-2.772, 9.014, 10.272], [0.929, 2.023, 10.271], [0.914, 8.998, 10.262], [-6.466, 6.544, 10.81], [0.931, 6.535, 10.822], [-2.77, 6.546, 10.835], [-2.771, 11.268, 11.045], [0.93, 4.264, 11.085], [-2.771, 4.259, 10.999], [-0.916, 7.732, 11.521], [-4.621, 7.74, 11.532], [2.776, 7.71, 11.539], [-0.927, 10.024, 11.678], [-4.611, 10.024, 11.699], [-0.927, 3.01, 11.663], [-4.639, 5.53, 12.235], [2.778, 5.497, 12.286], [-0.905, 5.482, 12.216], [-2.77, 8.438, 12.766], [-6.475, 8.408, 12.745], [0.95, 8.452, 12.74], [-2.744, 10.88, 13.298], [0.908, 3.796, 13.35], [-2.793, 3.885, 13.232], [-2.783, 13.063, 14.036], [0.948, 6.022, 13.858], [-2.771, 6.113, 13.785], [-0.903, 9.63, 14.004], [-4.553, 9.62, 14.001], [-1.021, 2.654, 13.98], [-0.878, 7.332, 13.901], [-4.632, 7.371, 14.042], [2.757, 7.344, 14.038], [-4.567, 4.9, 14.566], [-4.621, 11.792, 14.676], [-0.972, 4.895, 14.568], [0.836, 8.115, 15.591], [0.89, 11.103, 16.023], [-2.404, 10.887, 16.03], [1.191, 14.97, 15.626], [-1.133, 13.572, 16.414], [-4.193, 13.359, 16.482], [-1.024, 16.912, 16.65], [-2.922, 15.665, 15.4], [4.38, 11.858, 16.271], [1.582, 6.865, 18.844], [2.372, 9.784, 18.299], [-0.769, 9.228, 18.42], [2.405, 13.024, 18.314], [-0.418, 12.172, 18.775], [-3.304, 11.593, 18.799], [0.12, 15.403, 18.803], [-2.728, 14.73, 18.784], [-2.397, 17.795, 18.971], [0.098, 7.714, 21.182], [0.508, 10.823, 21.182], [-2.364, 10.046, 21.182], [0.919, 13.933, 21.182], [-1.954, 13.155, 21.182], [-4.826, 12.378, 21.182], [-1.543, 16.265, 21.182], [-4.416, 15.488, 21.182], [3.381, 11.6, 21.182], [1.329, 6.547, 23.638], [1.74, 9.657, 23.638], [-1.133, 8.88, 23.638], [2.15, 12.767, 23.638], [-0.723, 11.989, 23.638], [-3.595, 11.212, 23.638], [-0.312, 15.099, 23.638], [-3.185, 14.321, 23.638], [-2.774, 17.431, 23.638]]}, "structure_relaxed_by_DFT": {"cell_angstrom": [[3.693, 6.997, 0.0], [-7.386, 6.997, 0.0], [0.0, 0.0, 29.138]], "elements": ["Ni", "Ni", "Ni", "Ni", "Ni", "Ni", "Si", "Si", "Si", "Si", "Si", "Si", "Ni", "Ni", "Ni", "Ni", "Ni", "Ni", "Ni", "Ni", "Ni", "Ni", "Ni", "Ni", "Si", "Si", "Si", "Si", "Si", "Si", "Ni", "Ni", "Ni", "Ni", "Ni", "Ni", "Ni", "Ni", "Ni", "Ni", "Ni", "Ni", "Si", "Si", "Si", "Si", "Si", "Si", "Ni", "Ni", "Ni", "Ni", "Ni", "Ni", "Ni", "Ni", "Ni", "Ni", "Ni", "Ni", "Si", "Si", "Si", "Si", "Si", "Si", "Ni", "Ni", "Ni", "Ni", "Ni", "Ni", "Li", "Li", "Li", "Li", "Li", "Li", "Li", "Li", "Li", "Li", "Li", "Li", "Li", "Li", "Li", "Li", "Li", "Li", "Li", "Li", "Li", "Li", "Li", "Li", "Li", "Li", "Li", "Li", "Li", "Li", "Li", "Li", "Li", "Li", "Li", "Li"], "positions_angstrom": [[-2.773, 9.152, 5.5], [0.921, 2.156, 5.5], [0.921, 9.152, 5.5], [-6.466, 6.636, 6.156], [0.921, 6.636, 6.156], [-2.772, 6.636, 6.156], [-2.772, 11.343, 6.143], [0.921, 4.346, 6.143], [-2.772, 4.346, 6.143], [-0.926, 7.923, 6.118], [-4.619, 7.923, 6.118], [-0.926, 0.926, 6.118], [-0.926, 10.128, 6.807], [-4.619, 10.128, 6.807], [-0.926, 3.131, 6.807], [-4.619, 5.539, 7.31], [2.768, 5.539, 7.31], [-0.926, 5.539, 7.31], [-2.772, 8.48, 7.817], [-6.465, 8.48, 7.817], [0.922, 8.48, 7.817], [-2.771, 10.957, 8.434], [0.922, 3.96, 8.434], [-2.771, 3.96, 8.434], [-6.465, 6.26, 8.528], [0.921, 6.26, 8.528], [-2.772, 6.26, 8.528], [-0.924, 9.693, 9.004], [-4.617, 9.693, 9.004], [-0.924, 2.696, 9.004], [-0.925, 7.434, 9.233], [-4.618, 7.434, 9.233], [2.768, 7.434, 9.233], [-4.616, 4.945, 9.813], [-4.616, 11.942, 9.813], [-0.923, 4.945, 9.813], [-2.774, 9.068, 10.287], [0.93, 2.072, 10.285], [0.914, 9.056, 10.279], [-6.469, 6.56, 10.786], [0.924, 6.557, 10.804], [-2.777, 6.569, 10.798], [-2.775, 11.311, 11.078], [0.926, 4.307, 11.107], [-2.777, 4.309, 11.044], [-0.93, 7.755, 11.509], [-4.629, 7.762, 11.508], [2.772, 7.74, 11.512], [-0.933, 10.05, 11.672], [-4.615, 10.047, 11.694], [-0.93, 3.04, 11.65], [-4.627, 5.574, 12.225], [2.774, 5.541, 12.26], [-0.929, 5.528, 12.209], [-2.788, 8.408, 12.759], [-6.476, 8.374, 12.746], [0.934, 8.415, 12.737], [-2.763, 10.894, 13.284], [0.912, 3.805, 13.314], [-2.798, 3.881, 13.244], [-2.791, 13.073, 14.072], [0.931, 6.036, 13.857], [-2.773, 6.094, 13.894], [-0.922, 9.63, 13.952], [-4.569, 9.612, 13.961], [-1.012, 2.636, 13.914], [-0.901, 7.337, 13.921], [-4.635, 7.368, 14.066], [2.748, 7.336, 14.026], [-4.596, 4.877, 14.537], [-4.634, 11.782, 14.641], [-0.944, 4.853, 14.545], [0.835, 8.152, 15.584], [0.894, 11.137, 16.035], [-2.421, 10.927, 16.045], [1.185, 15.031, 15.649], [-1.104, 13.577, 16.421], [-4.193, 13.386, 16.453], [-1.043, 16.873, 16.612], [-2.953, 15.684, 15.398], [4.401, 11.928, 16.285], [1.577, 6.878, 18.805], [2.346, 9.816, 18.331], [-0.791, 9.231, 18.415], [2.371, 13.1, 18.208], [-0.423, 12.177, 18.797], [-3.318, 11.582, 18.751], [0.082, 15.392, 18.79], [-2.755, 14.714, 18.773], [-2.397, 17.807, 18.929], [0.116, 7.718, 21.159], [0.526, 10.828, 21.159], [-2.346, 10.05, 21.159], [0.937, 13.937, 21.159], [-1.936, 13.16, 21.159], [-4.808, 12.382, 21.159], [-1.525, 16.269, 21.159], [-4.398, 15.492, 21.159], [3.399, 11.605, 21.159], [1.347, 6.552, 23.615], [1.758, 9.661, 23.615], [-1.115, 8.884, 23.615], [2.168, 12.771, 23.615], [-0.705, 11.994, 23.615], [-3.577, 11.216, 23.615], [-0.294, 15.103, 23.615], [-3.167, 14.326, 23.615], [-2.756, 17.435, 23.615]]}, "work_of_adhesion_is_capped": "The calculated work to part is larger than the metal's own work of cohesion, so the work of adhesion is the latter. The work to part is the interface's, and a margin of under about 0.1 J/m² doesn't settle which would break first.", "notes_on_the_results": {"warnings": ["The first layer's atoms have moved sideways against one another by 0.5 Å in rms, so that layer has turned or rearranged under the rest of the film, and the results are for that structure. In PET-MAD this placing takes 2.14 J/m² to part, against a median of 2.13 for all 16.", "By PET-MAD's energies of known phases, these two would react, by 0.09 eV an atom. This is their contact before any new phase has grown."]}, "run_times": ["search of a film's placings with PET-MAD (108 atoms): 112 s on 16 vCPUs (AMD EPYC).", "r²SCAN+rVV10 relaxation of a slab, 5 runs (36 to 108 atoms): 19 to 268 s each on 16 vCPUs (Intel Xeon)."]}